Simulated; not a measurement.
{"formula": "Ag2CuAsSe4", "space_group": "I-4", "property": "relaxed structure and formation energy", "method": {"name": "r²SCAN+rVV10", "program": "dft", "known_error": "On compounds with a large volume per atom in our tests, it missed measured formation enthalpies by 0.06 eV per atom and volumes by 1.7% on average. Its competing phases and elements may have used any of our builds. Put on one zero, their energies agreed within 0.13 meV per atom in nine of ten, but about one magnetic run in fifty ended in another state."}, "notes": ["A learned potential took the relaxation's first steps, and DFT finished it. No distortion of lower symmetry was looked for, except any that an order of spins or orbitals brings, so the crystal may be unstable against one.", "The hull is built from a list of measured and predicted phases of these elements, in the same method. Most of those were relaxed by a learned potential and then loosely by DFT, which in a few left the potential's cell as it was.", "In our tests the cohesive energies of 22 transition metals missed by 0.4 eV per atom on average, and a compound carries its elements' errors in proportion.", "A label such as Ag1 counts that element's sites, in the structure's order.", "The formation energy is relative to fcc Ag, fcc Cu, grey As and trigonal Se.", "Our list of phases has no other structure of this formula, so none was compared.", "r²SCAN+rVV10 puts Cu's and Ag's filled d levels too high, so such a compound's gap is typically 0.6 to 1.1 eV too narrow, and can close."], "caution": "Some of these results are doubtful; see the notes after them.", "values": {"formation_energy_eV_per_atom": -0.111, "energy_above_hull_meV_per_atom": 35, "cohesive_energy_eV_per_atom": 3.15, "band_gap_eV": 0.0, "states_at_fermi_level_per_eV_per_atom": 0.01, "unenhanced_sommerfeld_coefficient_mJ_per_K2_per_mol_of_atoms": 0.02, "density_g_per_cm3": 5.82, "volume_Å3_per_atom": 23.92, "magnetic_order": "none", "dimensions_of_bonding": 3, "is_polar": false, "nearest_neighbours_Å": {"Cu–Se": 2.37, "As–Se": 2.39, "Ag–Se": 2.61}, "neighbours": {"Ag1": "4 Se at 2.61 Å [AgSe₄ tetrahedron, angles 105 to 119°]", "Ag2": "4 Se at 2.66 Å [AgSe₄ tetrahedron, angles 106 to 117°]", "Cu": "4 Se at 2.37 Å [CuSe₄ tetrahedron]", "As": "4 Se at 2.39 Å [AsSe₄ tetrahedron]", "Se": "1 Cu at 2.37 Å, 1 As at 2.39 Å and 2 Ag at 2.61 and 2.66 Å"}, "lowest_mixture_of_other_formulas": [{"formula": "Ag3AsSe3", "space_group": "Pnma", "share_of_atoms": 0.438, "formation_energy_eV_per_atom": -0.136}, {"formula": "AgAsSe2", "space_group": "R-3", "share_of_atoms": 0.25, "formation_energy_eV_per_atom": -0.141, "structure_is_by_analogy": true}, {"formula": "CuSe2", "space_group": "Pnnm", "share_of_atoms": 0.188, "formation_energy_eV_per_atom": -0.147, "structure_is_from": "the Materials Project"}, {"formula": "CuSe", "space_group": "P-3m1", "share_of_atoms": 0.125, "formation_energy_eV_per_atom": -0.189, "structure_is_from": "our own calculations"}], "energy_above_that_mixture_meV_per_atom": 35}, "structure": {"cell": {"a": 5.946, "c": 10.825}, "sites": [["Ag", "2a", 0, 0, 0], ["Ag", "2c", 0, 0.5, 0.25], ["Cu", "2b", 0, 0, 0.5], ["As", "2d", 0, 0.5, 0.75], ["Se", "8g", 0.214, 0.2524, 0.622]], "relaxed_in": "r²SCAN+rVV10", "before_relaxation": {"source": "a calculated one from the Alexandria database", "space_group": "I-4", "cell": {"a": 6.015, "c": 11.156}, "sites": [["Ag", "2a", 0, 0, 0], ["Ag", "2c", 0, 0.5, 0.25], ["Cu", "2b", 0, 0, 0.5], ["As", "2d", 0, 0.5, 0.75], ["Se", "8g", 0.2154, 0.2513, 0.6218]]}}, "notes_on_the_results": {"notes": ["The states at the Fermi level are averaged over about 0.1 eV. The mesh of k-points doesn't resolve so few, so they and the Sommerfeld coefficient are only rough.", "Through its 4 Se, each Ag shares corners with 4 Ag (Ag–Se–Ag 100°), 4 Cu and 4 As. Through its 4 Se, Cu shares corners with 8 Ag and 4 As. Through its 4 Se, As shares corners with 8 Ag and 4 Cu.", "No lower state came from starting with parallel spins.", "Any gap is under 0.05 eV, as the valence and conduction bands touch or nearly do. They are at most 0.01 eV apart."]}, "run_times": {"relaxation_and_ground_state": ["The learned potential PET-MAD, first guess at the structure, which DFT may not use (8 atoms): 14 s on 4 vCPUs (AMD EPYC).", "r²SCAN+rVV10 single point, 6 runs (8 atoms): from 13 s (200 k-points, light settings) to 40 s (200 k-points, spin-polarised, light settings) on 4 vCPUs, summing to 2.1 min.", "r²SCAN+rVV10 relaxation (8 atoms, 5×5×5 k-mesh, 5 steps): 33 s on 4 vCPUs (Intel Xeon Platinum 8375C).", "r²SCAN+rVV10 single point with band energies, 2 runs (8 atoms, 245 k-points): 13 s (bands at 151 k-points) and 31 s (bands at 572 k-points) on 16 vCPUs (AMD EPYC).", "r²SCAN+rVV10 single point with band energies, 3 runs (8 atoms, 245 k-points): from 16 s (bands at 18 k-points) to 26 s (bands at 32 k-points) on 4 vCPUs (AMD EPYC), summing to 62 s.", "Together these used 27 vCPU-minutes."]}}